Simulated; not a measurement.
{"property": "adsorption energy beyond DFT", "adsorbate": "SiCl4", "adsorbate_name": "silicon tetrachloride", "adsorbate_formula": "Cl4Si", "surface": "a free monolayer of MoS₂", "series": ["Adsorption of the chlorosilanes on a free monolayer of MoS₂, changing the number of Cl", "Adsorption of the methylchlorosilanes on a free monolayer of MoS₂, changing the number of Cl", "Adsorption of the compounds SiX4 on a free monolayer of MoS₂, changing the ligands", "Adsorption of the compounds MCl4 on a free monolayer of MoS₂, changing the central atom M", "Adsorption of SiCl4 on layered materials, changing the material"], "definition": "The energy of the slab with one adsorbate, less those of the relaxed clean slab and the free adsorbate, so that a negative one means binding. It has no zero-point, thermal or spin–orbit term.", "slab": "The sheet has the bulk crystal's lattice, and one atom is held so that it can't drift. Its cell has 32 S and 16 Mo, and one adsorbate on one side, which is 0.72 per nm².", "structures": "A value beyond DFT is from single points on r²SCAN+rVV10's lattice and structures, and not at its own minimum. The structure with the adsorbate is the lowest found in which it stays whole, from poses that learned potentials proposed. No atom of it is within bonding distance of the surface, and it has no ordinary hydrogen bond.", "methods": {"RPA": "Exact exchange and the RPA's correlation on PBEsol's orbitals, with PAW, cutoffs of 570 eV for the orbitals and 200 eV for the response, and the DFT code's own corrections for that cutoff and for the mesh. It takes the whole slab, without spin, in a cell 20 Å high, with the k-point (0.5, 0.5), and the free adsorbate in a box. rSE adds renormalised single excitations.", "the functionals": "Plane-wave PAW DFT, with a dipole correction and Gaussian smearing of 0.01 eV, extrapolated to none. r²SCAN+rVV10 relaxed the slabs at a cutoff of 570 eV with a shifted 2×2 mesh. rev-vdW-DF2, RPBE-D3, HSE06-D3 and ωB97M-V are self-consistent single points on those structures, at 510 eV (570 for ωB97M-V). D3 is the dftd3 library's, with zero damping for RPBE and Becke–Johnson damping for HSE06. The free adsorbate is in a box, at Γ. The DFT code's cutoffs are the middle of a smooth edge, and its single points have its search for lower electronic states. The slab's runs have no spin, and that with the adsorbate was tested for a magnetic state."}, "known_errors": {"beyond DFT": "This sort of face and adsorbate is unchecked against measurements. In 76 adsorptions on covalent faces, mostly weak ones (with a median of 0.4 eV), correcting a cluster to CCSD(T) moved RPA+rSE by 0.03 eV (6%) on average, and the RPA alone lay 0.09 eV (17%) from the result. In tests of convergence alone, a finer mesh or a higher response cutoff moved the RPA by 0.01 eV (1%) on average.", "the functionals": "Against 9 measured energies of hydrocarbons, N₂ and CO on graphite or graphene, r²SCAN+rVV10 passed our check. It missed them by 0.01 eV on average (3% of their mean), and changes between like cases by 0.02 eV (7%). The other methods' errors in the energies were 6% in rev-vdW-DF2 and 6% in RPBE-D3. None of those adsorbates had Cl or Si, so this case counts as unchecked. In 76 adsorptions of molecules on silicon and, less often, its oxide and nitride, mostly weak ones, the mean differences from our values corrected to CCSD(T) were 8% (0.05 eV) for r²SCAN+rVV10, 10% for rev-vdW-DF2, 12% for ωB97M-V, 15% for RPBE-D3 and 17% for HSE06-D3. In 70 random cases, two searches that were at least as thorough as this one differed by over 0.05 eV in five (by up to 1.2 eV, or about 50%), and in a sixth only one of them found a minimum with the molecule whole. So a lower structure is missed in a few per cent or more. In 25 cases, 1.3 to 2 times the area moved the energy by 0.02 eV on average (1%), and 0.19 at most. In 27 cases on nine crystalline faces, a slab half as thick again moved it by 0.01 eV on average (1%) and 0.08 at most, but on rutile TiO₂(110) the thickness moved it by up to 0.3 eV (12%)."}, "adsorption_energy_eV": {"RPA+rSE": -0.38, "RPA": -0.33, "r²SCAN+rVV10": -0.38, "rev-vdW-DF2": -0.37, "RPBE-D3": -0.42, "HSE06-D3": -0.62, "ωB97M-V": -0.47}, "agreement": "All the methods agree on the sign.", "parts_of_RPA+rSE_eV": {"without_correlation": 0.37, "RPA_correlation": -0.7, "single_excitations": -0.05}, "structure": {"about": "In Å, from the slab's nearest atom, with z along the outward normal.", "cell_ang": [[12.693, 0.0, 0.0], [-6.346, 10.992, 0.0], [0.0, 0.0, 24.0]], "adsorbate": ["Si -3.10 1.75 3.94", "Cl -1.45 0.81 3.24", "Cl -3.11 3.66 3.28", "Cl -4.75 0.79 3.27", "Cl -3.08 1.73 5.96"], "nearest_atoms_of_the_slab": ["S 0.00 0.00 0.00", "S -3.17 0.00 0.00", "S -6.35 0.00 0.00", "S -1.59 2.75 0.00", "S -3.17 5.50 0.00", "S -4.76 2.75 0.00", "Mo -1.59 0.92 -1.55", "S -1.59 -2.75 0.00", "S -4.76 -2.75 0.01", "Mo -4.76 0.92 -1.55"]}, "run_times": ["the RPA on PBEsol's orbitals, in the DFT code (53 atoms): 58 s on one H200.", "the RPA on PBEsol's orbitals, in the DFT code (48 atoms): 52 s on one H100.", "the RPA on PBEsol's orbitals, for the free adsorbate, in the DFT code (5 atoms): 21 s on one H100."]}